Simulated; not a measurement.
{"formula": "Ag2PbIrCl8", "space_group": "P2/m", "property": "plasma frequency and Fermi velocity", "method": {"name": "r²SCAN+rVV10", "program": "The DFT code and BoltzTraP2 26.3.1", "known_error": "In our tests on 28 metals, its plasma frequencies missed the measured ones by 13% in the median and were mostly too high, most of all in the magnets Fe and FeSn, at 1.7 and 2.6 times the measured."}, "notes": ["BoltzTraP2 interpolated the bands from 576 irreducible k-points. The sums over the Fermi surface are at 300 K, without spin–orbit coupling. The plasma frequency is Drude's, unscreened. All electrons are taken to have one mean free path λ, which isn't calculated. Correlations that make electrons heavier are left out.", "These are the figures of the magnetic order that is given, and can change much with that order.", "The remaining notes are on the crystal's structure and ground state.", "Without a U, r²SCAN+rVV10 can turn an insulating oxide or halide with moments into a metal.", "r²SCAN+rVV10 can give a metal moments that are too large, or that the real one lacks, and can choose the wrong order."], "caution": "The crystal's structure or ground state is in some doubt; see the notes after the results.", "structure": {"cell": {"a": 5.891, "b": 7.994, "c": 6.649, "beta": 112.76}, "sites": [["Ag", "2i", 0, 0.2467, 0], ["Pb", "1c", 0, 0, 0.5], ["Ir", "1f", 0, 0.5, 0.5], ["Cl", "2m", 0.2748, 0, 0.2248], ["Cl", "2n", 0.2141, 0.5, 0.2723], ["Cl", "4o", 0.2646, 0.2959, 0.7231]], "relaxed_in": "r²SCAN+rVV10", "starting_structure": "a calculated one from the Alexandria database"}, "values": {"plasma_frequency_eV": 1.17, "rms_fermi_velocity_1e5_m_per_s": 1.57, "resistivity_times_mean_free_path_1e-16_ohm_m2": 60.4, "lowest_plasma_frequency_eV": 0.82, "highest_plasma_frequency_eV": 1.36, "resistivity_times_mean_free_path_along_best_axis_1e-16_ohm_m2": 44.6, "resistivity_times_mean_free_path_along_worst_axis_1e-16_ohm_m2": 107, "spin_polarisation_of_current_percent": -76}, "ground_state": {"method": "r²SCAN+rVV10", "program": "dft", "energy_above_hull_meV_per_atom": 36, "magnetic_order": "ferromagnetic", "kind_of_order_is_decided_in_this_method": false}, "notes_on_the_results": {"notes": ["The plasma frequency is 1.36 eV at 8° from the normal to the ab plane, 1.27 along b and 0.82 at 8° from a, with a root mean square of 1.17.", "The resistivity times λ is 44.6 × 10⁻¹⁶ Ω m² at 8° from the normal to the ab plane, 56.0 along b and 107 at 8° from a, with a harmonic mean of 60.4.", "The mean plasma frequency is 0.41 eV for the majority spin and 1.10 eV for the minority spin, which add in squares. In these sums the two spins have 0.16 and 0.36 states per eV and atom, with root-mean-square velocities of 0.97 and 1.77 × 10⁵ m/s. With one relaxation time, the current's spin polarisation is 76%, in favour of the minority spin.", "The remaining notes are on the crystal's structure and ground state.", "The magnetic order is undecided, since the lowest states are too close to rank with confidence.", "The ground state's Fermi level lies about 0.3 eV below a gap of about 1.7 eV, with 1 hole between them for every 12 atoms.", "Spin–orbit coupling takes the ground state's largest spin moment from 0.21 to 0.08 μB."]}, "run_times": {"this_property": ["r²SCAN+rVV10 single point with band energies, 5 runs (12 atoms, 350 k-points, spin-polarised): from 51 s (bands at 87 k-points) to 90 s (bands at 320 k-points) on 16 vCPUs (Intel Xeon), summing to 5.4 min.", "BoltzTraP2, band interpolation and Boltzmann transport, 3 runs (12 atoms, 9 bands): from 3 s (87 irreducible k-points) to 5 s (576 irreducible k-points) on 4 vCPUs (AMD EPYC), summing to 12 s.", "Together these used 88 vCPU-minutes."]}}